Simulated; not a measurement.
{"formula": "K2PbPuSe4", "space_group": "P2/m", "property": "band gap", "method": {"name": "HSE06, without phonons or spin–orbit coupling", "program": "dft", "known_error": "We have no test on such magnets, and in our tests on four magnetic dioxides of actinides HSE06 missed the measured gap by 0.3 eV on average."}, "notes": ["Whether the gap is direct is judged in the zone of the magnetic cell, which is twice as large as the crystal's primitive cell and folds its bands.", "Spin–orbit coupling, which is left out, may narrow or close this gap.", "In our tests on 186 insulators with lead, it took 0.3 eV off the gap in the median, and up to 1.4.", "The remaining notes are on the crystal's structure and ground state.", "A partly filled 5f shell has several states in r²SCAN, and a calculation can end in one that is up to 0.1 eV per atom above the lowest, with another gap and another ranking of the magnetic orders.", "r²SCAN puts the filled 5f levels of plutonium too high and the empty ones too low, so the real gap may be much wider than r²SCAN's.", "r²SCAN+rVV10 can choose the wrong magnetic order, or give one to a crystal that really has none."], "caution": "The crystal's structure or ground state is in some doubt; see the notes after the results.", "structure": {"cell": {"a": 7.517, "b": 4.31, "c": 7.866, "beta": 108.04}, "sites": [["K", "1a", 0, 0, 0], ["K", "1e", 0.5, 0.5, 0], ["Pb", "1f", 0, 0.5, 0.5], ["Pu", "1g", 0.5, 0, 0.5], ["Se", "2m", 0.2616, 0, 0.7127], ["Se", "2n", 0.2814, 0.5, 0.2932]], "relaxed_in": "r²SCAN+rVV10", "starting_structure": "a calculated one from the Alexandria database"}, "values": {"band_gap_eV": 0.7, "gap_type": "indirect", "least_direct_gap_eV": 0.87, "band_gap_with_spin_orbit_eV": null}, "ground_state": {"method": "r²SCAN+rVV10", "program": "dft", "energy_above_hull_meV_per_atom": 0, "band_gap_eV": 0.28, "band_gap_with_spin_orbit_eV": 0.27, "magnetic_order": "antiferromagnetic"}, "notes_on_the_results": {"notes": ["HSE06 with spin–orbit coupling isn't set up here for magnets. The change that the coupling makes in r²SCAN+rVV10 would leave a gap of 0.69 eV, but what it does to this partly filled shell there needn't hold in HSE06.", "The remaining notes are on the crystal's structure and ground state.", "The ground state's moments on plutonium are the spins alone, without the orbital moments that spin–orbit coupling brings. The real moments on plutonium, and their order, may be quite different, or they may vanish.", "A run with spin–orbit coupling can settle in several states, so it was started both afresh and from the saved density of a run without the coupling. The start from the density gives the values with the coupling, since it ended 17 meV per Pu atom below the fresh start, which had a gap of 0.38 eV. These starts can't rule out a still lower state. Each run that read the density was on the DFT code, and its time includes a repeat of the run that saved it."]}, "run_times": {"this_property": ["HSE06 single point with band energies, 3 runs (16 atoms, 18 k-points, spin-polarised): from 18 min (bands at 9 k-points) to 25 min (bands at 5 k-points) on 16 vCPUs (Intel Xeon), summing to 63 min.", "PBEsol+U single point, 3 runs (16 atoms, 6 k-points, spin-polarised): 32 s to 2.0 min each on 4 vCPUs (Intel Xeon), summing to 3.2 min.", "PBEsol+U search for the lowest filling of the orbitals (16 atoms, 6 k-points, spin-polarised, light settings): 4.9 min on 4 vCPUs (Intel Xeon).", "Together these used 17 vCPU-hours."]}}